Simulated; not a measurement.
{"formula": "CrTiO3(OH)", "space_group": "Pmc2_1", "property": "Bader charges", "method": {"name": "r²SCAN+U (U = 1 eV on Cr and 1.4 eV on Ti), with Bader's analysis of the density", "program": "our DFT code", "known_error": "In our tests on over 100 crystals, our DFT code's and VASP's mean charges of an element differed by 0.01 e in the median, and by about 0.3 e at most, in perchlorates, where our DFT code's match a calculation with all the electrons."}, "notes": ["Sites are numbered by element in the order of the structure's list, and are given only where an element's atoms differ by 0.05 e or more.", "A Bader charge is not an oxidation state: in a salt it's usually smaller, and in an alloy it also counts how the atoms share the space.", "Our own script averages the atoms' charges, and gives any maximum of the density on a bond between two like atoms of a non-metal or metalloid to those atoms.", "The remaining notes are on the crystal's structure and ground state.", "In our tests on oxides, the gap in r²SCAN with a U missed measured ones by 0.5 eV on average, and was about as often too wide as too narrow.", "r²SCAN+U can choose the wrong magnetic order, or give one to a crystal that really has none."], "structure": {"cell": {"a": 2.948, "b": 4.72, "c": 9.737}, "sites": [["Cr", "2a", 0, 0.2077, 0], ["Ti", "2b", 0.5, 0.302, 0.2829], ["O", "2a", 0, 0.084, 0.3582], ["O", "2a", 0, 0.4509, 0.168], ["O", "2b", 0.5, 0.0152, 0.1031], ["O", "2b", 0.5, 0.4163, 0.9139], ["H", "2b", 0.5, 0.1895, 0.6124]], "relaxed_in": "r²SCAN+U (U = 1 eV on Cr and 1.4 eV on Ti)", "starting_structure": "a calculated one, made by putting other elements into a structure from the Materials Project or the Crystallography Open Database and relaxing it with the learned potential PET-OMat"}, "values": {"mean_charges_e": {"Cr": 1.92, "Ti": 2.37, "O": -1.23, "H": 0.63}, "charges_of_unlike_sites_e": {"O1": -1.22, "O2": -1.23, "O3": -1.27, "O4": -1.2}, "mean_basin_volumes_Å3": {"Cr": 7.6, "Ti": 7.0, "O": 12.8, "H": 1.9}}, "ground_state": {"method": "r²SCAN+U", "program": "our DFT code", "energy_above_hull_meV_per_atom": 15, "magnetic_order": "antiferromagnetic"}, "run_times": {"this_property": ["Our DFT code, r²SCAN+U single point with Bader charges (28 atoms, 144 k-points, spin-polarised): 41 s on 16 vCPUs (Intel Xeon)."]}}